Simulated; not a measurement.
{"formula": "ZrSnS4", "space_group": "C2/m", "property": "electric field gradients and quadrupole couplings", "method": {"name": "r²SCAN+rVV10", "program": "dft", "known_error": "In our tests on 74 crystals, 83 quadrupole couplings of various elements lay typically 10% from the measured ones, and within 25% four times in five, though small ones can be far off."}, "notes": ["The gradients are for atoms at rest. Vzz is the tensor's principal value of largest size. A coupling is the size of eQVzz/h, for the isotope's tabulated quadrupole moment Q (Stone, IAEA, INDC(NDS)-0833, 2021). A site's number counts its element's sites in the structure's order.", "Spin–orbit coupling is left out, which can move the gradients at and beside Sn. In our tests it moved some heavy elements' by next to nothing, and Bi's in Bi₂Se₃ by over half."], "caution": "The crystal's structure or ground state is in some doubt; see the notes after the results.", "structure": {"cell": {"a": 13.367, "b": 3.657, "c": 6.417, "beta": 117.48}, "sites": [["Zr", "2a", 0, 0, 0], ["Sn", "2d", 0, 0.5, 0.5], ["S", "4i", 0.123, 0, 0.4576], ["S", "4i", 0.3773, 0, 0.0445]], "relaxed_in": "r²SCAN+rVV10", "starting_structure": "a calculated one from the Alexandria database"}, "values": {"sites": {"Zr": {"Vzz_1e21_V_per_m2": 4.66, "asymmetry": 0.28, "isotope": "91Zr", "quadrupole_coupling_size_MHz": 19.9, "highest_NQR_line_MHz": 5.87}, "Sn": {"Vzz_1e21_V_per_m2": 5.06, "asymmetry": 0.15}, "S1": {"Vzz_1e21_V_per_m2": -8.94, "asymmetry": 0.58, "Vzz_axis": "towards a neighbouring Zr", "isotope": "33S", "quadrupole_coupling_size_MHz": 15.0, "highest_NQR_line_MHz": 7.91}, "S2": {"Vzz_1e21_V_per_m2": 7.14, "asymmetry": 0.07, "Vzz_axis": "towards a neighbouring Sn", "isotope": "33S", "quadrupole_coupling_size_MHz": 12.0, "highest_NQR_line_MHz": 6.0}}}, "ground_state": {"method": "r²SCAN+rVV10", "program": "dft", "energy_above_hull_meV_per_atom": 67, "magnetic_order": "none"}, "notes_on_the_results": {"notes": ["By Löwdin's projections, S1's p orbital along the axis of Vzz holds 1.68 electrons, and the two across it 1.46 each on average; S2's p orbital along the axis of Vzz holds 1.44 electrons, and the two across it 1.60 each on average. These counts move charge from anions to cations, so they compare only between sites with like neighbours, and to about 0.03 electron. In our tests such counts followed large changes of a gradient, but not always those of about 10%.", "The remaining notes are on the crystal's structure and ground state.", "In r²SCAN+rVV10, a gap as narrow as this crystal's is often half the real one, or less."]}, "run_times": {"this_property": ["r²SCAN+rVV10 single point with electric field gradients (6 atoms, 288 k-points): 12 s on 4 vCPUs (AMD EPYC).", "r²SCAN+rVV10 single point (6 atoms, 288 k-points): 13 s on 4 vCPUs (AMD EPYC).", "Together these used 1.7 vCPU-minutes."]}}